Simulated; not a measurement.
{"formula": "NiPd2Cu", "space_group": "P4/mmm", "property": "relaxed structure and formation energy", "method": {"name": "r²SCAN", "program": "dft", "known_error": "On magnetic metals in our tests, it missed measured formation enthalpies by 0.08 eV per atom and volumes by 2% on average. Its competing phases and elements may have used any of our builds. Put on one zero, their energies agreed within 0.13 meV per atom in nine of ten, but about one magnetic run in fifty ended in another state."}, "notes": ["A learned potential took the relaxation's first steps, and DFT finished it. No distortion of lower symmetry was looked for, except any that an order of spins or orbitals brings, so the crystal may be unstable against one.", "The hull is built from a list of measured and predicted phases of these elements, in the same method. Most of those were relaxed by a learned potential and then loosely by DFT, which in a few left the potential's cell as it was.", "In our tests the cohesive energies of 22 transition metals missed by 0.4 eV per atom on average, and a compound carries its elements' errors in proportion.", "The states at the Fermi level are averaged over about 0.1 eV.", "The formation energy is relative to ferromagnetic fcc Ni, fcc Pd (ferromagnetic in r²SCAN, unlike the real metal; the moments lower that metal by about 10 meV per Pd atom) and fcc Cu.", "r²SCAN can give a metal moments that are too large, or that the real one lacks, and can choose the wrong order."], "caution": "Some of these results are doubtful; see the notes after them.", "structure": {"cell": {"a": 2.75, "c": 6.934}, "sites": [["Ni", "1a", 0, 0, 0], ["Pd", "2h", 0.5, 0.5, 0.246], ["Cu", "1b", 0, 0, 0.5]], "relaxed_in": "r²SCAN", "before_relaxation": {"source": "a calculated one from the Alexandria database", "space_group": "P4/mmm", "cell": {"a": 2.997, "c": 6.039}, "sites": [["Ni", "1a", 0, 0, 0], ["Pd", "2h", 0.5, 0.5, 0.2463], ["Cu", "1b", 0, 0, 0.5]]}}, "values": {"formation_energy_eV_per_atom": -0.038, "energy_above_hull_meV_per_atom": 31, "cohesive_energy_eV_per_atom": 4.23, "band_gap_eV": 0.0, "states_at_fermi_level_per_eV_per_atom": 0.79, "unenhanced_sommerfeld_coefficient_mJ_per_K2_per_mol_of_atoms": 1.87, "density_g_per_cm3": 10.61, "volume_Å3_per_atom": 13.11, "magnetic_order": "ferromagnetic", "kind_of_order_is_decided_in_this_method": false, "net_moment_μB_per_formula_unit": 1.41, "dimensions_of_bonding": 3, "is_polar": false, "nearest_neighbours_Å": {"Ni–Pd": 2.59, "Pd–Cu": 2.62}, "neighbours": {"Ni": "8 Pd at 2.59 Å and 4 Ni at 2.75 Å [cuboctahedron]", "Pd": "4 Ni at 2.59 Å, 4 Cu at 2.62 Å and 4 Pd at 2.75 Å [cuboctahedron]", "Cu": "8 Pd at 2.62 Å and 4 Cu at 2.75 Å [cuboctahedron]"}, "shortest_distances_of_other_pairs_Å": {"Ni–Cu": 3.47}, "lowest_mixture_of_other_formulas": [{"formula": "PdCu", "space_group": "Pm-3m", "share_of_atoms": 0.5, "formation_energy_eV_per_atom": -0.124, "structure_is_from": "the Materials Project"}, {"formula": "NiPd3", "space_group": "P4/mmm", "share_of_atoms": 0.333, "formation_energy_eV_per_atom": -0.023, "structure_is_by_analogy": true}, {"formula": "Ni", "share_of_atoms": 0.167}], "energy_above_that_mixture_meV_per_atom": 31}, "notes_on_the_results": {"notes": ["The crystal's relaxation moved far from the starting structure.", "Another structure of this formula, one built by analogy with a form of MnPd₂Cu, in space group Fm-3m, lies 14 meV per atom above the crystal.", "The magnetic order is undecided, since the lowest states are too close to rank with confidence."]}, "run_times": {"relaxation_and_ground_state": ["The learned potential PET-OMat, first guess at the structure, which DFT may not use (4 atoms): 11 s on 4 vCPUs (AMD EPYC).", "r²SCAN single point, 13 runs (spin-polarised): from 9 s (4 atoms, 192 k-points) to 45 s (16 atoms, 144 k-points, light settings) on 4 vCPUs (AMD EPYC), summing to 4.8 min.", "r²SCAN single point (16 atoms, 192 k-points, spin-polarised, light settings): 22 s on 16 vCPUs (AMD EPYC).", "r²SCAN relaxation (4 atoms, 810 k-points, spin-polarised, 7 steps): 97 s on 4 vCPUs (AMD EPYC).", "r²SCAN single point, 11 runs (light settings): from 5 s (4 atoms, 576 k-points) to 13 s (8 atoms, 324 k-points, spin-polarised) on 4 vCPUs (AMD EPYC), summing to 93 s.", "r²SCAN single point, 2 runs (16 atoms, spin-polarised): 18 s (150 k-points, light settings) and 34 s (432 k-points) on 16 vCPUs.", "r²SCAN relaxation, 4 runs (spin-polarised): from 20 s (4 atoms, 3,872 k-points, 6 steps) to 42 s (8 atoms, 864 k-points, 11 steps) on 16 vCPUs (AMD EPYC), summing to 1.7 min.", "r²SCAN single point with band energies (4 atoms, 4,046 k-points, bands at 355 k-points, spin-polarised): 16 s on 16 vCPUs (AMD EPYC).", "Together these used 84 vCPU-minutes."]}}